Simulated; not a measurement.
{"formula": "FeP2O7", "space_group": "P2_1", "property": "magnetic ordering temperature, exchange couplings and magnons", "method": {"name": "r²SCAN+U (U = 2.5 eV on Fe) fit to collinear orders' energies, with a classical Monte Carlo", "program": "The DFT code and UppASD 6.0.2", "known_error": "On oxides and fluorides with a U it was mostly too low, and came within a quarter of the measured ordering temperature for 7 of 9 in our first test but only 1 of 11 in a second, where it gave 0.1 to 2 times the measured one, and it was far too high for a ferromagnetic iodide."}, "notes": ["These values belong to the calculated collinear order, which may well not be the real one, and another order would have others.", "The couplings are from the energies of collinear orders, with the relaxed crystal held. 21 runs were made, in cells of up to 40 atoms. The k-meshes have 36 to 72 points.", "The model leaves out anisotropy, which can hold a collinear order against a small gain.", "The Curie–Weiss temperature is much rougher than an ordering temperature, and can have the wrong sign where couplings compete.", "A coupling's neighbours are the number of such pairs that an atom of its first site has, on average.", "With the same couplings, quantum spins S would have mean-field and Curie–Weiss temperatures (S + 1)/S times as large as these classical ones.", "With a U the couplings and magnons may still be too strong. Classical spins order too low, which can hide that in the temperature.", "The remaining notes are on the crystal's structure and ground state.", "In our tests on oxides, the gap in r²SCAN with a U missed measured ones by 0.5 eV on average, and was about as often too wide as too narrow.", "r²SCAN+U can choose the wrong magnetic order, or give one to a crystal that really has none."], "caution": "Some of these results are doubtful; see the notes after them.", "structure": {"cell": {"a": 4.979, "b": 8.231, "c": 6.852, "beta": 104.73}, "sites": [["Fe", "2a", 0.2161, 0, 0.2325], ["P", "2a", 0.2598, 0.7398, 0.6143], ["P", "2a", 0.3719, 0.3139, -0.0002], ["O", "2a", 0.0234, 0.6719, 0.6931], ["O", "2a", 0.1321, 0.4335, 0.966], ["O", "2a", 0.1464, 0.8441, 0.4321], ["O", "2a", 0.2809, 0.14, 0.0094], ["O", "2a", 0.4346, 0.8601, 0.7828], ["O", "2a", 0.4506, 0.6033, 0.583], ["O", "2a", 0.464, 0.8362, 0.1566]], "relaxed_in": "r²SCAN+U (U = 2.5 eV on Fe)", "starting_structure": "a calculated one from the Alexandria database"}, "values": {"neel_temperature_K": null, "mean_field_temperature_K": null, "curie_weiss_temperature_K": -347, "model_keeps_the_order": false, "magnon_bandwidth_meV": null, "mean_spins_with_what_they_induce_μB": {"Fe": 4.0}, "chief_couplings": [{"pair": "Fe–Fe", "distance_Å": 4.98, "neighbours": 2, "spins": "parallel", "J_meV": -2.5}, {"pair": "Fe–Fe", "distance_Å": 5.75, "neighbours": 2, "spins": "opposed", "J_meV": -13.8}, {"pair": "Fe–Fe", "distance_Å": 6.25, "neighbours": 2, "spins": "opposed", "J_meV": -30.2}, {"pair": "Fe–Fe", "distance_Å": 6.3, "neighbours": 2, "spins": "opposed", "J_meV": 1.6}]}, "ground_state": {"method": "r²SCAN+U", "program": "dft", "energy_above_hull_meV_per_atom": 96, "magnetic_order": "antiferromagnetic"}, "notes_on_the_results": {"notes": ["They are fitted to E = −Σ J e·e over pairs of unit vectors, so a positive J favours parallel spins. There are 7 couplings, out to 7.4 Å, which take in those of longer bonds. Of the couplings, 3 are too small to tell from none, and taken as none. The fit misses the energies by 1.6 meV per spin, where those energies span 91 meV per spin. So large a misfit could hide weak couplings that matter, so the results are rough.", "All of one atom's couplings add up to: Fe +79.6 meV. In such a sum each counts as positive where it favours this order. In the model, parallel spins lie 85 meV per spin above this order, with the structure held.", "Cooled in UppASD, the model ends in another collinear order, 3.3 meV per spin below this order. That gain is 7.6% of the cooled state's energy. In that state the Fe–Fe pairs at 6.30 Å that are opposed in this order have a mean cosine of +1.00.", "In a classical Monte Carlo (UppASD) the cooled state orders at 182 K, against 333 K in mean field. Since that state isn't the collinear order that was calculated, neither of its temperatures is given as a value.", "Once relaxed, the crystal with parallel spins lies only 14.9 meV per spin above this order, which is far less than in the model. So that state has another structure or other moments, which the model leaves out."]}, "run_times": {"this_property": ["r²SCAN+U single point, 21 runs (spin-polarised): from 17 s (20 atoms, 72 k-points) to 62 s (40 atoms, 48 k-points) on 16 vCPUs (AMD EPYC), summing to 11 min.", "UppASD, classical Heisenberg Monte Carlo temperature scan with the model's ground state (2 spins and 8 couplings per cell, supercells of some thousands of spins): 58 s on 16 vCPUs (AMD EPYC).", "Together these used 3.2 vCPU-hours."]}}